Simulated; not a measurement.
{"formula": "Y5Rh2Sb", "space_group": "I4/mcm", "property": "optical response and colour of a metal", "method": {"name": "r²SCAN", "program": "dft", "known_error": "In our tests on 21 metals, its reflectance near 633 nm missed the measured one by 4 percentage points in the median, but by 19 to 28 in copper, TiN and AuAl₂, and in an earlier test by 38 in VN."}, "notes": ["The spectrum is that of independent particles, without local fields or spin–orbit coupling. The free electrons' damping isn't calculated, but taken as 0.1 eV. The transitions between bands are smeared by 0.1 eV, and their lifetimes, which would smooth peaks and dips, are left out.", "A reflectance is a flat surface's at normal incidence, and the colour is that of its mirror reflection in daylight. They and ε are means over polarisations. The film is free-standing and has that mean ε, and the sunlight is AM1.5G. The sphere is far smaller than the wavelength, and a value for a range is a mean over photon energy.", "The lowest plasmon is taken as the first energy at which ε₁ rises through zero with an ε₂ under 2, or under 5 if that zero is sharp. The strongest peak of energy loss can lie far higher. Over 8 eV ε₁ often grazes zero, so the plasmon can be many eV wide, and another zero could have counted. Its energy hasn't been tested against measurement."], "structure": {"cell": {"a": 7.748, "c": 13.439}, "sites": [["Y", "4c", 0, 0, 0], ["Y", "16l", 0.1567, 0.6567, 0.1366], ["Rh", "8h", 0.3602, 0.8602, 0], ["Sb", "4a", 0, 0, 0.25]], "relaxed_in": "r²SCAN", "starting_structure": "a calculated one from the Alexandria database"}, "values": {"unscreened_plasma_energy_of_free_electrons_eV": 2.28, "polarisation_of_plasmon_and_onset": "none, as they are those of the mean ε", "lowest_plasmon_eV": 13.08, "interband_onset_eV": null, "reflectance_percent": {"450 nm": 43, "550 nm": 46, "633 nm": 49, "650 nm": 49}, "permittivity_at_633_nm": {"ε1": 1.3, "ε2": 16}, "interband_ε2": {"0.5 eV": 52, "0.75 eV": 45, "1 eV": 32, "1.25 eV": 25, "1.5 eV": 19, "2 eV": 16, "3 eV": 13, "5 eV": 7.4}, "colour_CIELAB": {"L*": 74, "a*": 1, "b*": 3, "C*": 4}, "sunlight_absorbed_by_an_opaque_piece_percent": 47, "daylight_through_a_10_nm_film_percent": 31, "width_of_hyperbolic_range_eV": 0.0, "absorption_of_a_small_sphere_in_water_um2_per_um3": {"400 to 700 nm": 17, "700 to 1350 nm": 6.5}, "mean_interband_ε2_from_800_to_2500_nm": 34}, "ground_state": {"method": "r²SCAN", "program": "dft", "energy_above_hull_meV_per_atom": 29, "magnetic_order": "none"}, "notes_on_the_results": {"notes": ["The mean ε₁ first rises through zero at 0.49 eV, but with an ε₂ of 56 that is too damped to count as a plasmon. The lowest zero that is sharp, or has little loss, is the plasmon at 13.08 eV.", "The mean ε₂ of the transitions between bands is already over 1 at 0.3 eV, the lowest energy that is looked at, so no onset is given. A clear window, in which it stays under 1 just above the plasmon, is looked for only where the plasmon lies under 5 eV.", "At 633 nm, depending on the polarisation, it reflects 49% across c and 47% along c, a contrast of 2 points.", "The absorption of a small sphere of it in water has no strong, clear peak between 0.5 and 5 eV, but rises to 69 μm² per μm³ by 5 eV. The sphere's plasmon needs ε₁ near −3.5 and a small ε₂.", "From 0.47 eV to 0.77 eV, ε₁ is negative for one polarisation and positive for another, and that is the widest of several such stretches. But to count as hyperbolic it has to be larger in size than ε₂ in both, and no such range is 0.05 eV wide. Within that stretch it comes nearest at 0.63 eV, where ε is 7.8 + 53i across c and −8.7 + 57i along c."]}, "run_times": {"this_property": ["r²SCAN single point with independent-particle optics (16 atoms, 144 k-points, 36-point k-mesh for the optics, 288 bands, k·p interpolation between the k-points): 2.3 min on 4 vCPUs (AMD EPYC)."]}}